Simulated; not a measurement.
{"material": "amorphous HfO₂", "defect": "Li in place of Hf", "method": "These results are calculated by density functional theory, in the hybrid HSE06 unless a key names another functional. The film is modelled by 6 periodic cells, with no surface, which were chosen from 12 for a low energy and a wide gap. First the learned potential PET-MAD-S 1.6 quenched them from the melt at about 70 K/ps, with springs to keep hot anions from pairing. r²SCAN then aged each by keeping whichever of over 100 local disturbances lowered it, and r²SCAN+rVV10 relaxed it to zero stress. Plain r²SCAN then relaxed its atoms once more. Each site is a random Hf atom of a cell. The film only relaxes about the defect, and isn't melted or annealed with it, so an impurity that was there during growth may be bonded otherwise. Our plane-wave PAW DFT code relaxed each charge at fixed volume and spin, first in r²SCAN (500 eV) from distorted starts and from the neighbouring charges' structures, and then in HSE06 (450 eV) from the best of those, at Γ. Spin–orbit coupling and zero-point motion are left out. Charged cells have Kumagai and Oba's correction, and vertical levels that of Gake et al., both in our own code, with the film's dielectric constants from perturbation theory in r²SCAN, at Γ in one to three of its cells.", "known_error": "In our tests, mostly on vacancies, H and main-group guests in oxides and nitrides, a site's thermodynamic level in HSE06 moved by 0.05 eV in VASP at the same structures (root mean square), by 0.2 in a cell four times as large, and by 0.2 with 60% more starts, which moved a mean of six sites by 0.1. Most hardly moved, and a few by 1 eV or more. Those starts moved HSE06's vertical levels by 0.4 eV, and formation energies in both HSE06 and r²SCAN by 0.2, apart from two sites in Si₃N₄. Where we compared them, HSE06's gaps of such cells lay from about 1.5 eV under measured ones (SiO₂ and AlN) to about 1 over (Nb₂O₅), so whether a level near an edge is in a real film's gap isn't settled.", "check_against_measurements": "In HSE06, eleven vertical levels in amorphous oxides were 0.9 eV from measured absorption, photoemission and detrapping energies (root mean square), which misses our bar of 0.6, though an absorption also has the attraction that these leave out. The error in a change was 1.2 eV, against 2.1 for predicting none. HSE06's thermodynamic levels in two silicate glasses failed against redox potentials in melts: under 80% of pairs were in order, and changes were worse than predicting none. A melt compensates each charge and these cells don't, and the errors follow the defect's charge, by about 1 eV for each unit.", "definitions": "A level is the Fermi level at which two relaxed charges are equal in energy, whatever barrier lies between them. A vertical level keeps the atoms of its first charge, and has no attraction between electron and hole. Each method's edges are its own highest filled and lowest empty levels of the same cell with nothing added. They can be tail states, and they and the film's own traps can lie on the miscoordinated atoms that a fast quench leaves. U is the level at which a charge gains an electron less that at which it loses one. It is given only at sites where every carrier is on or beside the defect, and the spin on the Li changes in both steps with no bond between anions made or broken, so its mean needn't be the difference of the mean levels. A carrier counts as spread if under about half of it lies in a sphere of 15 atoms' volume. So small a cell can't hold a shallow, hydrogen-like state. A state with no unpaired electron is spin-restricted. Each method has its own state of each charge, which is the lowest that it found, except that one with a spread carrier has to be 0.7 eV lower to count, and one with a carrier trapped elsewhere 0.5 eV. Charges that weren't tried can be lower, as the film itself can trap further carriers. A bond is any contact within 0.45 Å of the covalent radii's sum that no third atom bridges at over 80°. Formation energies have the Fermi level at the method's own valence edge, and exchange atoms with bcc Li and hcp Hf. They leave out what the glass itself gained, where undoing the defect shows a gain. If the Li held all the change, its formal valence would be the charge plus 4. An atom's spin or share is that in its Voronoi cell.", "charges_tried": ["−1", "−2", "−3"], "site": "3 of 6", "place_angstrom": [2.2, 5.89, 10.92], "bonds_of_the_Hf_that_was_there_in_r2scan": "O at 2.00, O at 2.07, O at 2.08, O at 2.10, O at 2.16, O at 2.27 Å", "the_host_cells_atoms_by_number_of_bonds_in_r2scan": {"Hf": {"5": 1, "6": 13, "7": 21, "8": 1}, "O": {"2": 1, "3": 49, "4": 21, "5": 1}}, "structure_before_relaxing_made_from_the_r2scan_host": {"lattice_angstrom": [[10.938, -0.028, -0.03], [-0.025, 11.198, -0.152], [-0.032, -0.155, 10.97]], "positions_angstrom": {"Hf1": [6.68, 6.66, 3.52], "Hf2": [5.98, 1.16, 1.39], "Hf3": [10.53, 9.28, 6.73], "Hf4": [8.79, 0.35, 9.76], "Hf5": [5.12, 8.15, 1.07], "Hf6": [5.06, 5.29, 9.14], "Hf7": [2.03, 9.23, 1.51], "Hf8": [10.78, 1.2, 7.3], "Hf9": [0.88, 11.02, 4.26], "Hf10": [2.1, 4.07, 8.31], "Hf11": [7.64, 8.37, 9.2], "Hf12": [6.44, 10.15, 6.79], "Hf13": [2.28, 2.23, 1.56], "Hf14": [10.41, 8.07, 0.11], "Hf15": [1.04, 5.84, 5.53], "Hf16": [5.57, 2.1, 8.78], "Hf17": [10.15, 6.3, 8.27], "Hf18": [4.31, 5.18, 5.21], "Hf19": [4.87, 4.41, 1.29], "Hf20": [6.79, 6.37, 6.71], "Hf21": [10.22, 4.42, 2.96], "Hf22": [9.7, 7.99, 3.35], "Hf23": [1.15, -0.02, 10.28], "Hf24": [4.48, 10.11, 9.85], "Hf25": [7.17, 3.62, 3.73], "Hf26": [3.73, 8.35, 4.34], "Hf27": [1.99, 2.65, 5.27], "Hf28": [8.8, 1.16, 4.87], "Hf29": [8.14, 5.59, 0.51], "Hf30": [3.17, 10.43, 6.83], "Hf31": [6.45, 10.24, 3.34], "Hf32": [9.12, 10.87, 1.59], "Hf33": [5.0, 1.33, 5.14], "Hf34": [8.44, 3.49, 8.12], "Hf35": [10.64, 3.07, 10.77], "O36": [4.13, 3.11, 4.81], "O37": [10.12, 0.3, 3.44], "O38": [2.72, 10.81, 8.86], "O39": [5.93, 8.7, 10.24], "O40": [3.45, 8.84, 10.97], "O41": [2.77, 8.72, 6.07], "O42": [6.44, 3.84, 8.11], "O43": [6.55, 6.6, 8.76], "O44": [6.88, 2.2, 5.1], "O45": [9.47, 10.98, 6.2], "O46": [2.85, 4.48, 1.15], "O47": [9.28, 4.02, 1.08], "O48": [10.67, 6.25, 3.95], "O49": [9.57, 6.83, 1.56], "O50": [7.49, 10.39, 8.51], "O51": [5.23, 0.78, 10.31], "O52": [7.72, 0.53, 11.42], "O53": [2.3, 9.81, 3.5], "O54": [0.19, 7.32, 6.65], "O55": [2.79, 6.46, 4.64], "O56": [10.61, 10.83, 8.56], "O57": [3.47, 7.97, 2.3], "O58": [5.57, 10.28, 1.34], "O59": [8.95, 9.64, -0.3], "O60": [5.37, 0.91, 7.2], "O61": [8.14, 7.46, 4.57], "O62": [7.1, 8.33, 7.02], "O63": [10.7, 9.17, 4.68], "O64": [1.09, 4.36, 10.06], "O65": [9.1, 3.02, 3.86], "O66": [0.47, 6.8, 9.77], "O67": [8.19, 9.33, 2.62], "O68": [4.89, 10.07, 5.2], "O69": [5.29, 7.09, 5.11], "O70": [1.27, 7.32, 1.15], "O71": [0.41, 4.92, 7.39], "O72": [1.51, 1.97, 10.61], "O73": [8.54, 5.43, 7.22], "O74": [4.37, 6.29, 0.14], "O75": [7.69, 0.67, 2.88], "O76": [10.01, 2.09, 9.04], "O77": [4.01, 3.38, 8.98], "O78": [9.32, 4.5, 9.63], "O79": [0.77, 4.07, 4.46], "O80": [5.13, 5.16, 3.13], "O81": [9.46, 8.28, 8.15], "O82": [4.26, 2.41, 1.27], "O83": [7.54, 1.86, 9.11], "O84": [6.68, 6.8, 1.4], "O85": [0.9, 9.48, -0.3], "O86": [7.26, 10.9, 5.1], "O87": [6.61, 5.03, 5.09], "O88": [9.15, 2.34, 6.62], "O89": [2.61, 4.49, 6.27], "O90": [5.66, 8.41, 3.12], "O91": [1.95, 1.58, 3.46], "O92": [3.05, 0.81, 5.67], "O93": [2.23, 11.33, 0.97], "O94": [5.2, 0.71, 3.31], "O95": [0.23, 1.56, 5.35], "O96": [3.02, 5.78, 8.99], "O97": [1.09, 10.68, 6.47], "O98": [4.92, 5.58, 7.08], "O99": [10.31, 0.84, 0.31], "O100": [0.56, 3.38, 1.78], "O101": [10.72, 9.29, 1.93], "O102": [6.3, 4.62, -0.23], "O103": [8.11, 5.24, 2.87], "O104": [4.79, 9.66, 7.92], "O105": [6.48, 3.09, 1.97], "O106": [8.74, 6.89, 10.13], "O107": [1.59, 2.31, 7.4], "Li108": [2.2, 5.89, 10.92]}}, "gap_in_hse06_ev": 5.76, "gap_in_r2scan_ev": 4.62, "levels": [{"charges": "−1/−2", "above_valence_edge_in_hse06_ev": 2.19, "below_conduction_edge_in_hse06_ev": 3.56, "above_valence_edge_in_r2scan_ev": 1.22, "notes_on_hse06": ["Here the spin changes on the atoms beside the Li, and hardly on the Li itself."]}, {"charges": "−2/−3", "above_valence_edge_in_hse06_ev": 1.85, "below_conduction_edge_in_hse06_ev": 3.9, "above_valence_edge_in_r2scan_ev": 1.09, "notes_on_hse06": ["Here the spin changes on the atoms beside the Li, and hardly on the Li itself."]}, {"charges": "−1/−3", "above_valence_edge_in_hse06_ev": 2.02, "below_conduction_edge_in_hse06_ev": 3.73, "above_valence_edge_in_r2scan_ev": 1.15}], "vertical_levels": [{"from_charge": "−2", "to_charge": "−3", "above_valence_edge_in_hse06_ev": 3.6, "below_conduction_edge_in_hse06_ev": 2.15}, {"from_charge": "−3", "to_charge": "−2", "above_valence_edge_in_hse06_ev": 0.55, "below_conduction_edge_in_hse06_ev": 5.21}], "states_in_hse06": [{"charge": "−1", "unpaired_electrons": 0, "carriers": "on or beside the defect", "lowest_of_the_charges_tried_at_fermi_levels": "below 2.02 eV", "formation_energy_in_r2scan_ev": 10.95, "correction_included_in_hse06_ev": 0.47, "bonds_of_the_added_Li": "O at 1.90, O at 2.01, O at 2.02, O at 2.10 Å", "new_bonds_between_anions": ["O66–O70 at 1.45 Å"], "other_minima": [{"uncorrected_energy_over_this_in_hse06_ev": 0.1, "unpaired_electrons": 0}, {"uncorrected_energy_over_this_in_hse06_ev": 1.06, "unpaired_electrons": 2}], "unpaired_electrons_tried_in_either_method": [0, 2], "starts": {"HSE06": 4, "r²SCAN": 26}, "largest_force_ev_per_angstrom": 0.04, "relaxed_positions_of_atoms_that_moved_over_0.15_angstrom": {"Hf5": [4.93, 7.94, 0.97], "Hf10": [2.15, 4.2, 8.39], "Hf14": [10.21, 8.2, 0.13], "O46": [2.91, 4.27, 1.56], "O52": [7.78, 0.69, 11.43], "O57": [3.22, 7.85, 2.21], "O66": [0.49, 6.97, 9.9], "O70": [1.07, 7.04, 0.26], "O74": [4.42, 6.13, 0.17], "O81": [9.52, 8.3, 8.3], "O82": [4.3, 2.3, 1.1], "O90": [5.49, 8.39, 3.02], "O96": [3.16, 5.8, 8.82], "Li108": [2.34, 5.5, 11.17]}}, {"charge": "−2", "unpaired_electrons": 1, "carriers": "on or beside the defect", "formation_energy_in_r2scan_ev": 12.17, "correction_included_in_hse06_ev": 1.06, "bonds_of_the_added_Li": "O at 1.95, O at 1.95, O at 2.01, O at 2.03 Å", "atoms_with_most_spin": [{"atom": "O70", "spin": 0.83, "from_the_added_atom_angstrom": 2.0, "bonds": "Li at 1.95, Hf at 2.17, Hf at 2.19 Å"}, {"atom": "O66", "spin": 0.11, "from_the_added_atom_angstrom": 2.0, "bonds": "Hf at 1.95, Hf at 2.00, Li at 2.03 Å"}], "other_minima": [{"uncorrected_energy_over_this_in_hse06_ev": 0.11, "unpaired_electrons": 1}, {"uncorrected_energy_over_this_in_hse06_ev": 0.5, "unpaired_electrons": 1}], "unpaired_electrons_tried_in_either_method": [1], "starts": {"HSE06": 4, "r²SCAN": 13}, "largest_force_ev_per_angstrom": 0.031, "relaxed_positions_of_atoms_that_moved_over_0.15_angstrom": {"Hf5": [4.97, 7.94, 1.01], "Hf10": [2.16, 4.19, 8.36], "Hf35": [10.75, 3.2, 10.74], "O46": [2.98, 4.12, 2.06], "O51": [5.33, 0.68, 10.22], "O66": [0.37, 6.98, 9.71], "O70": [1.26, 7.31, 0.91], "O74": [4.4, 6.11, 0.21], "O82": [4.29, 2.31, 0.97], "O96": [3.15, 5.82, 8.83], "Li108": [2.09, 6.16, 10.43]}}, {"charge": "−3", "unpaired_electrons": 0, "lowest_of_the_charges_tried_at_fermi_levels": "above 2.02 eV", "formation_energy_in_r2scan_ev": 13.26, "correction_included_in_hse06_ev": 1.84, "bonds_of_the_added_Li": "O at 1.95, O at 2.02, O at 2.08, O at 2.09 Å", "unpaired_electrons_tried_in_either_method": [0], "starts": {"HSE06": 2, "r²SCAN": 9}, "largest_force_ev_per_angstrom": 0.037, "relaxed_positions_of_atoms_that_moved_over_0.15_angstrom": {"Hf5": [5.01, 7.96, 1.03], "Hf10": [2.13, 4.23, 8.39], "O46": [2.98, 4.1, 2.07], "O51": [5.32, 0.67, 10.23], "O66": [0.39, 6.98, 9.6], "O70": [1.13, 7.39, 1.13], "O74": [4.42, 6.11, 0.23], "O80": [5.27, 5.13, 3.17], "O81": [9.34, 8.27, 8.02], "O82": [4.3, 2.32, 0.96], "O96": [3.13, 5.84, 8.87], "Li108": [1.95, 6.29, 10.53]}}]}